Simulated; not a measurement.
{"formula": "BaAgSb", "space_group": "P-6m2", "property": "electronic permittivity and Born charges", "method": {"name": "HSE06 perturbation theory, with the ions held, on the structure from r²SCAN+rVV10", "program": "dft", "known_error": "In our tests of HSE06 on 19 crystals without moments, the electronic permittivity was typically 2% from the measured one, and at worst 35% too low."}, "notes": ["The structure's stability wasn't tested in HSE06.", "The remaining notes are on the crystal's structure and ground state.", "With spin–orbit coupling a gap in r²SCAN+rVV10 is usually too narrow, so it needn't be nearer the real one than the gap without."], "caution": "Some of these results are doubtful; see the notes after them.", "structure": {"cell": {"a": 4.827, "c": 13.933}, "sites": [["Ba", "1a", 0, 0, 0], ["Ba", "2g", 0, 0, 0.3345], ["Ag", "1d", "1/3", "2/3", 0.5], ["Ag", "2i", "2/3", "1/3", 0.167], ["Sb", "1f", "2/3", "1/3", 0.5], ["Sb", "2h", "1/3", "2/3", 0.1696]], "relaxed_in": "r²SCAN+rVV10", "starting_structure": "a calculated one from the Alexandria database"}, "values": {"electronic_permittivity": null, "refractive_index": null, "principal_refractive_indices": null, "birefringence": null, "reflectance_below_the_gap": null, "electronic_polarisability_Å3_per_formula_unit": null, "electronic_permittivity_tensor": null, "born_charges_e": null}, "ground_state": {"method": "r²SCAN+rVV10", "program": "dft", "energy_above_hull_meV_per_atom": 11, "magnetic_order": "none"}, "notes_on_the_results": {"notes": ["The numbers that follow are only as calculated, and are too unsure to count as results. The response to a field didn't converge with the k-points of our usual mesh, and no finer one was run. The DFT code puts the error of ε∞ at 1.6.", "Electronic permittivity ε∞, with the ions held: 12.64 in the plane of a and b and 8.45 along c, with a mean of 11.24. Well below the gap and above the vibrations, the mean gives a refractive index of 3.353, and the birefringence is 0.648, with the lower index for a field along c.", "Born charges in e, as means over directions: Ba1 +2.60 (principal values +2.22, +2.22 and +3.36), Ba2 +2.62 (principal values +2.44, +2.44 and +3.00), Ag1 +0.56 (principal values −0.15, +0.92 and +0.92), Ag2 +0.49 (principal values −0.46, +0.97 and +0.97), Sb1 −3.16 (principal values −3.33, −3.33 and −2.82), Sb2 −3.12 (principal values −3.31, −3.31 and −2.73).", "Where the gap without exact exchange is narrow or closed, as it is here, HSE06's electronic permittivity can be far off.", "Spin–orbit coupling more than halves the gap in r²SCAN+rVV10, so these values, which leave it out, may be far off.", "The remaining notes are on the crystal's structure and ground state.", "The crystal lies 11 meV per atom above another structure of this formula, one from the Materials Project in space group P6_3/mmc.", "In r²SCAN+rVV10, a gap as narrow as this crystal's is often half the real one, or less."]}, "run_times": {"this_property": ["HSE06 single point (9 atoms, 50 k-points): 38 s on 16 vCPUs (Intel Xeon).", "HSE06 DFPT permittivity and Born charges with their ground state (9 atoms, 50 k-points, 400-point k-mesh for the field's response in a reduced basis, 9-point k-mesh for the exact exchange in that response): 27 min on 32 vCPUs (Intel Xeon).", "Together these used 14 vCPU-hours."]}}